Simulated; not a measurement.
{"formula": "Y4C7", "space_group": "P2_1/c", "property": "point defect", "of": {"defect": "Al on C's site", "site": ["C", "2a", 0, 0, 0]}, "method": {"name": "r²SCAN supercell at one k-point, searched from several starting structures in PBEsol, corrected for its size, and set against HSE06's band edges", "program": "VASP 6.6.1, with our DFT code for the band edges and the permittivity, and pydefect 0.10.1 for the correction", "known_error": "Twenty-four acceptors' levels were 0.26 eV from measured ones on average, and mostly too deep; formation energies were 0.5 eV off for Schottky and Frenkel pairs, nearly all in halides, and a like calculation of neutral oxygen vacancies was 0.8 eV off; those tests had no host whose gap r²SCAN closes."}, "caution": "Some of these results are doubtful; see the notes after them.", "structure": {"cell": {"a": 3.712, "b": 13.71, "c": 6.471, "beta": 104.61}, "sites": [["Y", "4e", 0.0542, 0.1632, 0.1605], ["Y", "4e", 0.3675, 0.0553, 0.7397], ["C", "2a", 0, 0, 0], ["C", "4e", 0.2667, 0.6049, 0.0495], ["C", "4e", 0.3805, 0.6964, 0.0472], ["C", "4e", 0.4674, 0.2162, 0.9237]], "relaxed_in": "r²SCAN", "starting_structure": "a calculated one from the Materials Project"}, "values": {"host_band_gap_eV": 0.3, "stable_charges": [3, 2, 1, 0], "further_charges_may_be_stable": true, "transition_levels": [{"charges": "+3/+2", "above_valence_band_eV": 0.25, "below_conduction_band_eV": 0.05}, {"charges": "+2/+1", "above_valence_band_eV": 0.28, "below_conduction_band_eV": 0.02}, {"charges": "+1/0", "above_valence_band_eV": null, "below_conduction_band_eV": null}], "formation_energy_with_fermi_level_at_valence_band_top_eV": {"+3": 2.02, "+2": 2.27, "+1": 2.55, "0": null}, "formation_energy_with_fermi_level_in_mid_gap_eV": 2.48, "growth_for_these_energies": {"favours_the_defect": "most", "chemical_potentials_from_elements_at_0_K_eV": {"Al": -0.54, "C": -0.26}, "in_equilibrium_with": ["solid Y₂Al₂C₃ from our own calculations", "solid Y₃AlC₃ from the Materials Project"]}, "unpaired_electrons": {"+3": 0, "+2": 1, "+1": null}}, "ground_state": {"method": "r²SCAN", "program": "our DFT code", "energy_above_hull_meV_per_atom": 0, "magnetic_order": "none"}, "notes_on_the_results": {"notes": ["Charges from +3 to −1 were calculated, in a supercell of 110 atoms whose images lie 11.0 Å apart. There, at one mean-value k-point, away from Γ, VASP relaxed 71 defect structures with PBEsol, and then, with r²SCAN, the best at each charge that the defect held. A relaxation stops, often at its first step in the second functional, once it is predicted to gain under 4 meV more in the first or 8 meV in the second, and that gain is counted. One that runs out of steps may have up to 50 meV left. The size correction (after Kumagai and Oba) uses a static permittivity of 25 to 53 by axis, from our DFT code's perturbation theory with r²SCAN. That functional gives this crystal next to no gap, so the permittivity is a rough one, from a coarse k-mesh that avoids the points of high symmetry. Each of three sites of C had its own search through the charges. The numbers here are for the site C1, on which the defect costs least in PBEsol at a charge of −1. Of the four sites that C has, only three were calculated.", "Aligned by the mean electrostatic potential, HSE06's valence-band top lies 0.24 eV below r²SCAN's, and its conduction-band bottom 0.01 eV above r²SCAN's, whose gap is 0.05 eV with the supercell's settings. Unless it is said below, a deep level stays put while those edges move, so its depth changes by that edge's shift.", "With r²SCAN, VASP also ran the states that are stable or nearly so in a larger supercell, of 220 atoms whose images lie 14.8 Å apart, but at a charge of +1, a carrier that was held in the first cell didn't stay localised there. So they all keep the first cell's energies, of which that state's is less sure than usual.", "The level (+1/0) isn't given: a further electron may well be held like the one before it, but this method can't show how deeply. It isn't known whether the defect can turn negative. At a charge of +3 the electron has a wide orbital made of the band's own states, so that electron's energy is counted from the conduction-band bottom, and moves with it from r²SCAN to HSE06.", "At a charge of +1, with two unpaired electrons and 62% of the atoms' spin on one Al and four Y, it has 6 Y at 2.80 to 2.89 Å, where C had 6 Y at 2.45 to 2.63 Å. At a charge of +2, with one unpaired electron and 47% of the atoms' spin on one Al and two Y, it has 6 Y at 2.83 to 2.91 Å, where C had 6 Y at 2.45 to 2.63 Å. At a charge of +3, it has 3 C at 2.04 to 2.21 Å and 2 Y at 2.66 Å, where C had 6 Y at 2.45 to 2.63 Å (of which 4 Y are now 2.77 to 4.19 Å away), and lies 1.8 Å off the site.", "The spin isn't settled, since with no unpaired electrons the charge of +1 lies only about 0.12 eV higher than with two. That near the valence-band top, and at so high a charge, (+3/+2) and (+2/+1) may not lie in the gap at all, given the error of the correction for the cell's size.", "The levels on the other sites are only for information, and are from r²SCAN's energies, counted from HSE06's valence-band top. On C3 it costs as much in mid-gap, and has (+3/+2) not settled; (+2/+1) not settled; (+1/0) not settled. On C4 it costs 0.66 eV more in mid-gap, and has (+3/+2) shallow, about 0.021 eV from the conduction-band bottom by a hydrogen-like model; (+2/+1) shallow, under 0.01 eV from the conduction-band bottom by a hydrogen-like model; (+1/0) not settled, though that isn't settled. On C4 the levels aren't settled, since at a charge of 0 a run didn't finish or didn't settle. So a lower state on another site may have been missed.", "These further numbers aren't settled. By r²SCAN's own states, at +3, +2, +1, 0 and −1, (+1/0) lies 0.26 eV inside the conduction band. A carrier in a wide orbital is counted from its band edge there, and moves with it from r²SCAN to HSE06. The energy of so spread an electron depends on the cell. At its one k-point, the perfect crystal's lowest empty level lies 0.62 eV above the conduction-band bottom.", "These numbers aren't settled, and are only for information. With the Fermi level at the valence-band top, the formation energy came out at 2.85 eV or less at a charge of 0. A bound isn't a run's energy, but that of the next charge with a weakly bound carrier added.", "With the Fermi level at the valence-band top, the formation energy is 4.04 eV at a charge of −1. By these runs that charge is never stable, and in a larger cell the defect may not keep it.", "The charge +2 is stable by only 0.02 eV, which is within this method's error, so it may not be stable at all. Each charge's spin was chosen at a k-point that splits degenerate levels, and in PBEsol unless another came close there, so a higher one may be the true one. Only the nearest neighbours are listed, so longer bonds may be left out. An element's sites are numbered in the order in which the structure lists them.", "Another form of this crystal is 4 meV per atom lower, so this one may be unstable to a distortion that this supercell can't hold.", "The remaining notes are on the crystal's structure and ground state.", "The ground state's bands, in r²SCAN, touch or overlap only slightly, and that functional can close a real gap."]}, "run_times": {"this_property": ["Our DFT code, r²SCAN single point (22 atoms, 30 k-points): 10 s on 4 vCPUs (AMD EPYC).", "Our DFT code, r²SCAN single point (22 atoms, 120 k-points): 8 s on 16 vCPUs (AMD EPYC).", "Our DFT code, r²SCAN single point with band energies, 3 runs (22 atoms): from 8 s (72 k-points, bands at 4 k-points) to 21 s (80 k-points, bands at 149 k-points) on 16 vCPUs (AMD EPYC), summing to 39 s.", "Our DFT code, HSE06 single point with band energies, 2 runs (22 atoms, 56 k-points): 4.2 min (bands at 5 k-points) and 4.7 min (bands at 3 k-points) on 16 vCPUs (AMD EPYC).", "Our DFT code, r²SCAN DFPT permittivity and Born charges with their ground state (22 atoms, 24 k-points): 1.9 min on 16 vCPUs (AMD EPYC).", "Our DFT code, r²SCAN DFPT Γ-point phonons with their ground state (22 atoms, 24 k-points): 13 min on 16 vCPUs (AMD EPYC).", "pydefect, finite-size charge corrections, 99 runs: 2 to 10 s each on 4 vCPUs, summing to 5.0 min.", "Its runs, timed or not, include those on the perfect crystal, and any on an element, but not those behind its hull of competing phases."]}}